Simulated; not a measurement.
{"series": "CH3N(CH3)CHCH*, on the clean faces of conductors", "what_changes": "the face", "about": "These values are gathered from the members' own records, and the series may have further members that aren't given here. A pair of members is compared in the methods that have both. The methods disagree on it if two put it in opposite orders, each by more than any stated margin, and it's otherwise too close to tell if one is within that margin. Signs are counted likewise. A percentage is null where the mean size is within the margin. Agreement between methods doesn't show that they're right.", "quantities": [{"quantity": "the energy of 4 CH4(g) + NH3(g) → CH3N(CH3)CHCH* + 5.5 H2(g), in eV", "methods_and_checks": ["Plane-wave PAW DFT. rev-vdW-DF2 made the structures and vibrations, from starts that learned potentials proposed, and r²SCAN+rVV10, optB88-vdW and RPBE are single points on those structures. optB88-vdW is close kin to rev-vdW-DF2, so their agreement shows little, and RPBE has no dispersion, so it binds large fragments too weakly. A star marks what is adsorbed. Each fragment is alone in its cell on a clean face, where a film that grows is crowded and rough. Energies are electronic, with no zero-point energy unless they say so. Against 9 binding energies of H, O and small molecules on Ru, Rh and Ir, derived from measurements, the mean absolute error was 0.33 eV (29% of the mean size) in rev-vdW-DF2, 0.49 (43%) in r²SCAN+rVV10, 0.33 (29%) in optB88-vdW and 0.29 (25%) in RPBE. In rev-vdW-DF2, all of them were too strong. RPBE's error is mostly that of NH₃ and two alkanes, which it binds too weakly or not at all. In rev-vdW-DF2, 7 differences between them of over 0.2 eV (0.61 on average) were 25% off, and 100% had the right sign. So rev-vdW-DF2 missed our pass mark (0.2 eV and 25%, with differences under 50% off and 85% right in sign). Trends between faces are barely tested. No measured case had a halogen, a precursor or a large ligand, or was on Mo or a compound."], "members": [{"member": "CoSi₂(110)", "rev-vdW-DF2": 3.1, "r²SCAN+rVV10": 3.45, "optB88-vdW": 3.06, "RPBE": 4.67}, {"member": "NiAl(100)", "rev-vdW-DF2": 2.23, "r²SCAN+rVV10": 2.63, "optB88-vdW": 2.1, "RPBE": 4.04}], "agreement": {"margin": 0.05, "all methods but RPBE": {"on_each_member's_sign": {"agree": 2, "disagree": 0}, "on_each_pair's_order": {"agree": 1, "disagree": 0}}, "all methods": {"on_each_member's_sign": {"agree": 2, "disagree": 0}, "on_each_pair's_order": {"agree": 1, "disagree": 0}}, "r²SCAN+rVV10 against rev-vdW-DF2": {"on_each_member's_sign": {"agree": 2, "disagree": 0}, "on_each_pair's_order": {"agree": 1, "disagree": 0}, "mean_difference": 0.375, "mean_absolute_difference_as_percent_of_the_mean_size": 14.1, "mean_absolute_difference_in_changes_between_members_as_percent_of_their_mean_size": 5.7}, "optB88-vdW against rev-vdW-DF2": {"on_each_member's_sign": {"agree": 2, "disagree": 0}, "on_each_pair's_order": {"agree": 1, "disagree": 0}, "mean_difference": -0.085, "mean_absolute_difference_as_percent_of_the_mean_size": 3.2, "mean_absolute_difference_in_changes_between_members_as_percent_of_their_mean_size": 10.3}, "RPBE against rev-vdW-DF2": {"on_each_member's_sign": {"agree": 2, "disagree": 0}, "on_each_pair's_order": {"agree": 1, "disagree": 0}, "mean_difference": 1.69, "mean_absolute_difference_as_percent_of_the_mean_size": 63.4, "mean_absolute_difference_in_changes_between_members_as_percent_of_their_mean_size": 27.6}}}]}